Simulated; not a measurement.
{"formula": "CsMn(CN)3", "space_group": "Fm-3m", "property": "magnetocrystalline anisotropy and orbital moments", "method": {"name": "r²SCAN with spin–orbit coupling, by second variation with a local stand-in for r²SCAN's exchange–correlation kernel in the spins' response", "program": "dft", "known_error": "On 20 ferromagnetic metals in our tests, given their measured structures and orders, it had the measured easy direction for 15 and the anisotropy constant within a factor of two for 10, but another order can reverse its sign."}, "notes": ["The finest k-mesh has 1,728 points, with 143 empty bands and a smearing of 0.1 eV.", "By its cubic symmetry the crystal has no anisotropy of second order.", "An element's sites are numbered as they come in the structure.", "The remaining notes are on the crystal's structure and ground state.", "Without a U, r²SCAN can turn an insulating salt or complex with moments into a metal.", "r²SCAN can give a metal moments that are too large, or that the real one lacks, and can choose the wrong order."], "caution": "Some of these results are doubtful; see the notes after them.", "structure": {"cell": {"a": 10.053}, "sites": [["Cs", "8c", 0.25, 0.25, 0.25], ["Mn", "4a", 0, 0, 0], ["Mn", "4b", 0.5, 0.5, 0.5], ["C", "24e", 0.1902, 0, 0], ["N", "24e", 0.3071, 0, 0]], "relaxed_in": "r²SCAN", "starting_structure": "a calculated one from the Materials Project"}, "values": {"anisotropy_constant_MJ_per_m3": null}, "ground_state": {"method": "r²SCAN", "program": "dft", "energy_above_hull_meV_per_atom": 95, "magnetic_order": "ferromagnetic"}, "notes_on_the_results": {"notes": ["The cell in which it was calculated lacks the crystal's cubic symmetry, so the constant below is only that cell's error, and isn't given as a value.", "Spin–orbit coupling is added to the collinear state by second variation. In r²SCAN the spin moments within atomic spheres are Mn1 0.60, Mn2 1.36 μB. The net spin moment gives μ₀M = 0.09 T.", "The easy axis comes out as a. Spins at right angles to it, along b, cost 0.0003 meV per magnetic atom more, so K = 0.0003 MJ/m³, to within about 0.0113 from the k-points and their smearing. K is too near its error, so which direction is easier isn't settled. The order has less symmetry than the crystal, and these directions are for one of its domains.", "In meV per magnetic atom, the energy along b less that along a is made of +0.0003 from spin–orbit coupling in second variation and +0.0000 from the dipolar fields of every atom's moment (without a sample's shape). Half the change in each element's spin–orbit energy is Cs +0.0000, Mn +0.0006, C +0.0000, N +0.0000. That splits what two elements cause together equally between them, and would add up to the first part if second order were exact.", "Orbital moments within atomic spheres, in second variation, with the spins along a and then along b, and positive where parallel to the atom's spin: Mn2 0.040 and 0.039 μB.", "The anisotropy field 2|K|/M would be 0.0095 T and the hardness 0.23, but no field, magnetic hardness or energy product is given as a value, since K's sign isn't settled."]}, "run_times": {"this_property": ["r²SCAN single point with force-theorem magnetic anisotropy, 2 runs (16 atoms, 6×6×6 k-mesh, spin-polarised): 47 s and 95 s (12×12×12 k-mesh for the non-self-consistent bands) on 16 vCPUs (AMD EPYC).", "pymatgen, Ewald sums of magnetic dipoles: 1 s on 4 vCPUs (AMD EPYC).", "Together these used 38 vCPU-minutes."]}}